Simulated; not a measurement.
{"formula": "PrMoO4", "space_group": "C2/c", "property": "magnetic ground state among collinear orders", "method": {"name": "r²SCAN+U (U = 2.7 eV on Mo)", "program": "our DFT code", "known_error": "On oxides and halides with a U in our tests, it told rightly whether a magnet has a net moment or is an antiferromagnet in 158 of 184, missed measured ordered moments by 0.3 μB on average, and gave an order to 10 of 11 that really have none. Its competing phases and elements may have used any of our builds. Put on one zero, their energies agreed within 0.13 meV per atom in nine of ten, but about one magnetic run in fifty ended in another state."}, "notes": ["The moments are spins alone, and a site's is that within a sphere whose radius is about 0.4 of its atom's shortest bond. That holds only a third to three quarters of a 4d or 5d ion's spin.", "A label such as O1 counts that element's sites, in the structure's order.", "Pr is calculated as trivalent, with its 4f electrons held in the core, so their moment and levels are left out. Its PAW file is pslibrary's, regenerated with an added f projector that was set by agreement with VASP.", "Pr's filled 4f level can really lie above the anions' bands, and narrow the gap greatly.", "The gap in r²SCAN+U may be too narrow, but a U on Mo or W can also open a gap in a crystal that is really a metal.", "A U can give moments to a compound with one d electron that really has none, as it does the metal SrVO₃, and VO₂, whose ions really pair."], "caution": "Some of these results are doubtful; see the notes after them.", "structure": {"cell": {"a": 7.177, "b": 11.442, "c": 5.149, "beta": 130.15}, "sites": [["Pr", "4e", 0, 0.1322, 0.25], ["Mo", "4e", 0, 0.5979, 0.25], ["O", "8f", 0.1381, 0.2974, 0.6427], ["O", "8f", 0.2334, 0.4658, 0.19]], "relaxed_in": "r²SCAN+U (U = 2.7 eV on Mo)", "starting_structure": "a calculated one from the Alexandria database"}, "values": {"magnetic_order_without_4f_moments": "antiferromagnetic", "kind_of_order_is_decided_in_this_method": true, "net_moment_without_4f_moments_μB_per_formula_unit": 0.0, "site_moments_without_4f_moments_μB": {"Mo": [0.48, -0.48], "O1": [0.03, -0.03]}, "list_of_orders": [{"order": "the ground state's order (spins opposed in half of the Mo–Mo pairs at 3.41 Å, none at 4.44 Å and half at 6.75 Å)", "energy_meV_per_magnetic_atom": -2.6}, {"order": "spins opposed in half of the Mo–Mo pairs at 3.41 Å, half at 4.44 Å and none at 6.75 Å", "energy_meV_per_magnetic_atom": -1.7}, {"order": "spins opposed in half of the Mo–Mo pairs at 3.41 Å, half at 4.44 Å and all at 6.75 Å", "energy_meV_per_magnetic_atom": -1.6}, {"order": "spins opposed in all of the Mo–Mo pairs at 3.41 Å, half at 4.44 Å and half at 6.75 Å", "energy_meV_per_magnetic_atom": -1.3}, {"order": "parallel spins", "energy_meV_per_magnetic_atom": 0}]}, "ground_state": {"method": "r²SCAN+U", "program": "our DFT code", "energy_above_hull_meV_per_atom": 0}, "notes_on_the_results": {"notes": ["By their coarse meshes of k-points, the list's energies can be several meV off.", "Spins are opposed in half of the Mo–Mo pairs at 3.41 Å and in none at 4.44 Å. The spins form (1 1 −1) layers 1.4 to 3.3 Å apart, two up and two down.", "This is the lowest state found from 11 collinear starts. The list's distances and energies, per Mo, are from rougher runs with fewer k-points, on the structure relaxed from parallel spins. With the full k-points, and relaxed only where that promised a gain, this state lies 2.6 meV per Mo below parallel spins. Relaxing this order promised next to no gain, so its structure is the one to which the parallel start relaxed. The list leaves out further states, from −1.2 up.", "The electrons with a U may settle in several states, and this is the lowest that a search found in this cell.", "A U works against bonds between atoms of Mo or W, and favours moments in their place: in our tests with r²SCAN, it removed the pairs of MoO₂'s measured structure, and took the real La₂Mo₂O₇ from 9 to 67 meV per atom above the hull. Here such atoms have moments and lie near enough to bond, so those moments, the structure and any gap may be false, and the crystal may seem more stable than it is."]}}